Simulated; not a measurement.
{"formula": "Ca3Co8B6", "space_group": "Fmmm", "property": "plasma frequency and Fermi velocity", "method": {"name": "r²SCAN", "program": "The DFT code and BoltzTraP2 26.3.1", "known_error": "In our tests on 28 metals, its plasma frequencies missed the measured ones by 13% in the median and were mostly too high, most of all in the magnets Fe and FeSn, at 1.7 and 2.6 times the measured."}, "notes": ["BoltzTraP2 interpolated the bands from 1330 irreducible k-points. The sums over the Fermi surface are at 300 K, without spin–orbit coupling. The plasma frequency is Drude's, unscreened. All electrons are taken to have one mean free path λ, which isn't calculated. Correlations that make electrons heavier are left out.", "The remaining notes are on the crystal's structure and ground state.", "r²SCAN puts the magnetic metals Cr, Fe and Co too low in energy beside many of their compounds, so one that has been made can seem unstable, most of all where that element is among its competing phases."], "values": {"plasma_frequency_eV": 2.7, "rms_fermi_velocity_1e5_m_per_s": 2.89, "resistivity_times_mean_free_path_1e-16_ohm_m2": 20.6, "lowest_plasma_frequency_eV": 2.52, "highest_plasma_frequency_eV": 2.93, "resistivity_times_mean_free_path_along_best_axis_1e-16_ohm_m2": 18.0, "resistivity_times_mean_free_path_along_worst_axis_1e-16_ohm_m2": 22.2}, "structure": {"cell": {"a": 5.103, "b": 9.152, "c": 15.953}, "sites": [["Ca", "4a", 0, 0, 0], ["Ca", "8i", 0, 0, 0.1829], ["Co", "8f", 0.25, 0.25, 0.25], ["Co", "8i", 0, 0, 0.416], ["Co", "16j", 0.25, 0.25, 0.0854], ["B", "8h", 0, 0.3347, 0], ["B", "16m", 0, 0.1616, 0.3303]], "relaxed_in": "r²SCAN", "starting_structure": "a guess, made by putting other elements into another crystal's structure, and relaxing or resizing it with learned potentials"}, "ground_state": {"method": "r²SCAN", "program": "dft", "energy_above_hull_meV_per_atom": 43, "magnetic_order": "none"}, "notes_on_the_results": {"notes": ["The plasma frequency is 2.93 eV along a, 2.62 along b and 2.52 along c, with a root mean square of 2.70. On their own k-mesh, these sums have 0.36 states per eV and atom at the Fermi level.", "The resistivity times λ is 18.0 × 10⁻¹⁶ Ω m² along a, 22.2 along b and 22.2 along c, with a harmonic mean of 20.6."]}, "run_times": {"this_property": ["r²SCAN single point with band energies, 8 runs (17 atoms, 320 k-points): from 13 s (bands at 80 k-points) to 36 s (bands at 523 k-points) on 16 vCPUs (AMD EPYC), summing to 3.3 min.", "BoltzTraP2, band interpolation and Boltzmann transport, 4 runs (17 atoms, 8 bands): from 4 s (80 irreducible k-points) to 9 s (1,330 irreducible k-points) on 4 vCPUs (AMD EPYC), summing to 21 s.", "Together these used 54 vCPU-minutes."]}}